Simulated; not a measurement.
{"material": "amorphous SiO₂/largely crystalline HfO₂ with an oxide layer of 50% Ra and 50% Th", "family": "dipole layers between amorphous silica and largely crystalline hafnia", "design": {"dopant": "Ra", "codopant": "Th", "share": 50}, "added_cations_1e14_per_cm2": {"Ra": 3.63, "Th": 3.63}, "method": "Learned potentials made this structure. NEP89 quenched the two films, and PET-MAD relaxed them, and then, with every mass set to 25 u, melted the middle of the stack at 5000 K, held it at 3200 K for 4.5 ps, cooled it to 1400 K in 9 ps and then to 100 K, and relaxed it. r²SCAN at 500 eV (PAW, Γ point, dipole correction) then relaxed it for up to 12 steps, towards 0.12 eV/Å. Atoms tagged 0 stayed where the potentials put them, and those tagged 2 moved as one body. The undoped stacks' and crystalline oxides' values were calculated beforehand in the DFT code, with the same PAW files. A threshold shift is the vacuum step of a blank, which is the same stack with a layer of HfO₂, less this stack's.", "check_against_measurements": "This method missed its check: for six elements, differences between mean shifts were 0.32 V off, where 0.25 was allowed and predicting no change gives 0.44. That supports a large change's direction, and not its size. The other quantities are unchecked. No measured shift was compared for Ra. No measured shift was compared for Th.", "limits": "There is no silicon channel, gate metal or fixed charge, and the layer was put at the interface by hand. The potentials have no explicit long-range electrostatics. PET-MAD's energies favour large dipoles more than r²SCAN's do, so it probably exaggerates differences between layers. The slab's free faces can set its gap. The melt's height is fixed by an assumed volume for each oxide, which the added thickness mostly repeats.", "note": "This is one small glass. Its step scatters from glass to glass by 0.6 to 1.2 V, depending on the layer, so only the mean of many is a prediction. A state's shares are as the DFT code divides it among the atoms, and another division would give other shares.", "zero_of_the_shifts": "The blank only adds HfO₂ to HfO₂, which should shift nothing, yet its vacuum step lies 0.26 ± 0.05 V from that of the stack with no layer, for an unknown cause. So the zero of these shifts is unsure by about that much, and those from the blank were mostly more negative than the measured ones.", "threshold_shift_of_all_cells_V": {"mean": -0.759, "standard_error": 0.076, "cells": 128, "mean_from_the_stack_with_no_layer": -0.494}, "r2SCAN": {"vacuum_step_hafnia_less_silica_eV": -1.405, "slab_gap_eV": 3.538, "highest_filled_state_shares": {"O": 0.94, "Si": 0.02, "Hf": 0.0, "Th": 0.02, "Ra": 0.02}, "lowest_empty_state_shares": {"O": 0.42, "Si": 0.0, "Hf": 0.57, "Th": 0.0, "Ra": 0.0}, "threshold_shift_V": -0.218, "largest_force_left_eV_per_angstrom": 0.058, "dopants": {"Ra": {"effective_coordination_number": 6.51, "oxygen_bond_angstrom": 2.866, "share_of_its_oxygens_on_Si": 0.59, "share_of_its_oxygens_on_Hf": 0.44}, "Th": {"effective_coordination_number": 5.47, "oxygen_bond_angstrom": 2.322, "share_of_its_oxygens_on_Si": 0.39, "share_of_its_oxygens_on_Hf": 0.44}}, "Si_O_Si_bridges": 42, "oxygens_on_one_Si": 12, "O_O_bonds": 0}, "structure_from_the_learned_potentials": {"cell_angstrom": [10.5, 10.5, 30.0], "elements": "O Si O Si O O O Si Si Si Si O O O O O O O Si O O O O O O O O Si Si O O O Si Si Si Si O O O O O Si O Si Si O O Si O O O Si Si Si O O Si O O O O O O O O O O Si Si O O Si O O O O Hf O Hf O Hf O O O O O O O Hf O O O O Hf O Hf Hf Hf Hf Hf O O O O O O O O Hf Hf O O O O O O O O Hf Hf O O Hf O Hf O O Hf O Hf O Hf O O Hf O Hf O Hf Hf O Hf O O O O O O O Th Th O Ra O Ra O O Ra Th Ra O O O Th", "tags": "11100011011101111000110011011101001011001111000111100000000100000100000112211211111112122112122122112222121111211122211212222222211211212212112211111111111111111111", "positions_angstrom": [[8.413, 5.253, 12.287], [9.828, 4.515, 16.747], [6.146, 2.956, 9.419], [8.991, 2.382, 6.479], [5.299, 9.043, 7.378], [9.316, 6.219, 5.393], [3.001, 0.582, 13.566], [9.155, 1.507, 11.475], [4.609, 7.704, 7.961], [2.11, 4.718, 11.727], [5.869, 4.426, 10.09], [1.572, 9.712, 9.463], [9.418, 9.768, 7.74], [10.301, 0.698, 10.667], [7.002, 5.502, 9.784], [2.96, 5.99, 12.202], [4.472, 5.054, 9.615], [3.86, 3.095, 8.266], [1.38, 1.75, 6.838], [6.755, 5.609, 5.386], [2.488, 3.451, 12.66], [4.601, 7.912, 9.564], [10.026, 8.776, 5.392], [5.055, 3.831, 6.127], [5.984, 4.163, 11.708], [7.884, 1.499, 10.462], [8.08, 2.36, 7.833], [5.081, 8.465, 11.031], [9.672, 4.67, 11.404], [6.232, 9.558, 11.182], [10.437, 7.407, 7.591], [8.721, 0.807, 12.837], [5.292, 5.45, 6.059], [2.692, 6.386, 6.41], [2.481, 0.553, 9.396], [8.342, 5.941, 9.019], [6.428, 5.729, 13.925], [9.549, 5.352, 9.926], [0.071, 2.704, 6.751], [8.96, 0.892, 5.774], [2.128, 4.345, 10.086], [2.681, 10.296, 12.223], [0.549, 5.15, 12.036], [0.495, 9.753, 10.67], [9.948, 10.167, 6.242], [8.339, 5.241, 7.578], [8.464, 3.611, 5.56], [7.204, 1.767, 9.035], [1.191, 9.557, 12.125], [3.56, 7.751, 15.82], [9.528, 6.043, 16.485], [4.161, 2.634, 6.744], [5.199, 0.071, 7.893], [8.218, 5.172, 5.959], [0.951, 0.298, 6.24], [2.693, 2.35, 6.072], [10.4, 7.28, 5.96], [2.547, 5.174, 7.503], [3.906, 0.121, 8.871], [9.992, 8.587, 10.176], [8.208, 7.57, 8.86], [5.4, 6.366, 7.426], [3.919, 6.022, 5.376], [6.625, 0.3, 8.601], [1.715, 1.569, 8.401], [2.717, 0.917, 10.977], [4.995, 1.237, 6.767], [9.597, 8.398, 8.59], [3.162, 4.442, 8.831], [3.12, 7.67, 7.304], [1.366, 6.71, 5.558], [7.033, 4.618, 12.901], [6.235, 2.826, 17.631], [1.858, 9.738, 24.62], [1.859, 6.241, 24.624], [7.481, 1.247, 19.432], [3.68, 4.884, 20.41], [1.856, 2.738, 24.62], [4.494, 2.179, 18.437], [2.822, 6.693, 20.151], [2.662, 1.223, 20.903], [10.149, 8.113, 18.411], [4.172, 2.66, 20.448], [5.586, 9.599, 21.006], [0.797, 4.049, 16.238], [4.263, 4.491, 22.611], [7.372, 9.49, 17.412], [9.512, 4.496, 22.609], [3.009, 7.989, 24.196], [9.021, 8.634, 15.411], [0.242, 9.849, 20.933], [9.516, 7.988, 22.611], [5.081, 0.305, 18.23], [3.005, 0.989, 24.193], [6.784, 0.991, 22.807], [4.02, 8.25, 20.578], [0.423, 9.739, 23.091], [5.674, 6.24, 23.095], [6.72, 9.838, 19.375], [9.604, 8.165, 20.35], [9.509, 0.995, 22.608], [1.538, 4.491, 22.806], [9.549, 9.743, 24.559], [9.547, 2.743, 24.56], [10.482, 6.283, 20.875], [9.551, 6.24, 24.566], [7.739, 7.692, 19.442], [10.002, 1.543, 18.493], [9.434, 0.989, 20.433], [10.497, 4.324, 20.391], [6.788, 4.492, 22.805], [4.662, 4.92, 18.725], [0.786, 2.404, 21.023], [4.956, 2.269, 14.98], [4.259, 0.99, 22.61], [7.11, 6.24, 24.623], [4.3, 9.741, 24.568], [5.54, 7.186, 11.907], [1.25, 2.455, 17.772], [8.255, 0.991, 24.192], [2.889, 9.828, 20.725], [4.3, 6.238, 24.564], [8.259, 7.99, 24.195], [1.543, 7.99, 22.804], [3.005, 4.488, 24.194], [7.107, 2.742, 24.622], [6.79, 7.989, 22.806], [5.67, 2.742, 23.094], [7.109, 9.739, 24.621], [6.266, 6.304, 19.005], [1.226, 1.454, 16.103], [5.671, 9.739, 23.095], [5.056, 8.149, 18.806], [8.917, 3.03, 20.479], [0.42, 2.741, 23.091], [3.248, 2.976, 17.107], [8.257, 4.491, 24.194], [1.534, 0.99, 22.804], [8.082, 3.014, 18.578], [0.422, 6.241, 23.095], [5.34, 6.291, 20.924], [8.58, 7.792, 17.093], [4.265, 7.996, 22.613], [4.297, 2.74, 24.563], [7.224, 3.332, 13.839], [5.793, 8.67, 14.441], [3.746, 9.082, 11.902], [7.522, 4.827, 19.049], [8.344, 9.784, 20.601], [2.784, 2.706, 14.745], [6.013, 4.075, 15.72], [2.471, 1.355, 18.936], [5.746, 1.254, 12.52], [10.069, 4.2, 18.389], [7.962, 8.117, 12.88], [6.638, 6.835, 16.992], [8.571, 3.495, 16.512], [9.276, 0.691, 15.474], [4.274, 6.843, 13.756], [1.935, 6.536, 17.53], [9.602, 3.067, 11.502], [1.886, 4.247, 19.576], [4.028, 4.866, 15.014], [5.262, 8.966, 16.511]]}, "structure_after_r2SCAN": {"cell_angstrom": [10.5, 10.5, 30.0], "elements": "O Si O Si O O O Si Si Si Si O O O O O O O Si O O O O O O O O Si Si O O O Si Si Si Si O O O O O Si O Si Si O O Si O O O Si Si Si O O Si O O O O O O O O O O Si Si O O Si O O O O Hf O Hf O Hf O O O O O O O Hf O O O O Hf O Hf Hf Hf Hf Hf O O O O O O O O Hf Hf O O O O O O O O Hf Hf O O Hf O Hf O O Hf O Hf O Hf O O Hf O Hf O Hf Hf O Hf O O O O O O O Th Th O Ra O Ra O O Ra Th Ra O O O Th", "tags": "11100011011101111000110011011101001011001111000111100000000100000100000112211211111112122112122122112222121111211122211212222222211211212212112211111111111111111111", "positions_angstrom": [[8.41, 5.227, 12.252], [9.778, 4.421, 16.622], [6.131, 2.946, 9.401], [8.991, 2.382, 6.479], [5.299, 9.043, 7.378], [9.316, 6.219, 5.393], [3.034, 0.527, 13.528], [9.173, 1.484, 11.449], [4.609, 7.704, 7.961], [2.077, 4.706, 11.676], [5.868, 4.413, 10.081], [1.579, 9.697, 9.422], [9.418, 9.768, 7.74], [10.317, 0.666, 10.644], [6.997, 5.485, 9.756], [2.956, 5.972, 12.091], [4.464, 5.041, 9.62], [3.86, 3.095, 8.266], [1.38, 1.75, 6.838], [6.755, 5.609, 5.386], [2.415, 3.42, 12.586], [4.561, 7.891, 9.549], [10.026, 8.776, 5.392], [5.055, 3.831, 6.127], [5.982, 4.135, 11.692], [7.898, 1.51, 10.447], [8.08, 2.36, 7.833], [5.105, 8.44, 10.989], [9.671, 4.647, 11.378], [6.244, 9.535, 11.069], [10.437, 7.407, 7.591], [8.733, 0.768, 12.797], [5.292, 5.45, 6.059], [2.692, 6.386, 6.41], [2.48, 0.545, 9.386], [8.342, 5.941, 9.019], [6.419, 5.698, 13.885], [9.552, 5.334, 9.901], [0.071, 2.704, 6.751], [8.96, 0.892, 5.774], [2.091, 4.327, 10.042], [2.71, 10.253, 12.184], [0.532, 5.174, 12.008], [0.519, 9.726, 10.642], [9.948, 10.167, 6.242], [8.339, 5.241, 7.578], [8.464, 3.611, 5.56], [7.199, 1.768, 9.034], [1.229, 9.508, 12.084], [3.538, 7.676, 15.711], [9.486, 5.946, 16.349], [4.161, 2.634, 6.744], [5.199, 0.071, 7.893], [8.218, 5.172, 5.959], [0.951, 0.298, 6.24], [2.693, 2.35, 6.072], [10.4, 7.28, 5.96], [2.547, 5.174, 7.503], [3.906, 0.121, 8.871], [10.012, 8.558, 10.168], [8.208, 7.57, 8.86], [5.4, 6.366, 7.426], [3.919, 6.022, 5.376], [6.625, 0.3, 8.601], [1.715, 1.569, 8.401], [2.726, 0.889, 10.962], [4.995, 1.237, 6.767], [9.597, 8.398, 8.59], [3.162, 4.442, 8.831], [3.12, 7.67, 7.304], [1.366, 6.71, 5.558], [7.04, 4.59, 12.874], [6.18, 2.751, 17.562], [1.792, 9.658, 24.467], [1.793, 6.16, 24.471], [7.442, 1.161, 19.331], [3.636, 4.814, 20.24], [1.79, 2.658, 24.467], [4.431, 2.099, 18.314], [2.766, 6.612, 20.034], [2.605, 1.124, 20.753], [10.115, 8.016, 18.264], [4.126, 2.579, 20.316], [5.538, 9.513, 20.872], [0.747, 3.96, 16.119], [4.197, 4.411, 22.458], [7.312, 9.389, 17.3], [9.446, 4.416, 22.456], [2.942, 7.909, 24.043], [8.979, 8.537, 15.31], [0.208, 9.776, 20.788], [9.45, 7.908, 22.458], [5.034, 0.238, 18.12], [2.939, 0.909, 24.04], [6.717, 0.911, 22.654], [3.978, 8.157, 20.418], [0.356, 9.658, 22.938], [5.607, 6.16, 22.942], [6.684, 9.761, 19.243], [9.57, 8.068, 20.175], [9.443, 0.915, 22.455], [1.472, 4.411, 22.653], [9.483, 9.662, 24.406], [9.481, 2.663, 24.407], [10.429, 6.198, 20.746], [9.484, 6.16, 24.413], [7.713, 7.576, 19.319], [9.945, 1.463, 18.344], [9.392, 0.902, 20.278], [10.458, 4.249, 20.238], [6.721, 4.412, 22.652], [4.6, 4.877, 18.555], [0.741, 2.324, 20.879], [4.936, 2.22, 14.95], [4.193, 0.91, 22.457], [7.044, 6.16, 24.47], [4.234, 9.661, 24.415], [5.569, 7.152, 11.836], [1.208, 2.367, 17.637], [8.188, 0.911, 24.039], [2.847, 9.733, 20.576], [4.234, 6.158, 24.411], [8.193, 7.909, 24.041], [1.476, 7.91, 22.651], [2.939, 4.408, 24.041], [7.04, 2.662, 24.468], [6.724, 7.909, 22.653], [5.603, 2.661, 22.941], [7.042, 9.659, 24.468], [6.236, 6.223, 18.858], [1.214, 1.376, 15.98], [5.604, 9.659, 22.942], [5.022, 8.073, 18.666], [8.886, 2.937, 20.354], [0.354, 2.661, 22.938], [3.186, 2.913, 17.008], [8.191, 4.411, 24.041], [1.468, 0.91, 22.651], [8.028, 2.926, 18.463], [0.356, 6.161, 22.942], [5.287, 6.211, 20.784], [8.543, 7.682, 16.95], [4.199, 7.916, 22.46], [4.23, 2.66, 24.41], [7.23, 3.303, 13.807], [5.743, 8.681, 14.348], [3.778, 9.053, 11.862], [7.457, 4.727, 18.97], [8.316, 9.685, 20.433], [2.767, 2.638, 14.656], [5.964, 4.049, 15.663], [2.42, 1.258, 18.805], [5.817, 1.181, 12.529], [10.008, 4.135, 18.266], [7.983, 8.137, 12.788], [6.594, 6.699, 16.863], [8.516, 3.406, 16.409], [9.207, 0.624, 15.45], [4.276, 6.802, 13.657], [1.904, 6.392, 17.359], [9.646, 3.042, 11.475], [1.842, 4.164, 19.428], [3.992, 4.788, 14.898], [5.192, 8.932, 16.398]]}, "run_times": ["melt and quench of 2 cells with the learned potential PET-MAD, 64 runs (164 atoms): 2,146 to 8,077 s each on 4 vCPUs (AMD EPYC, Intel Xeon).", "r²SCAN relaxation, 128 runs (164 atoms): 296 to 2,464 s each on 16 vCPUs (AMD EPYC, Intel Xeon).", "HSE06 single point, 4 runs (164 atoms): 992 to 1,272 s each on 16 vCPUs (Intel Xeon)."]}